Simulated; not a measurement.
{"formula": "C14H20N2O2S", "space_group": "P-1", "property": "Bader charges", "method": {"name": "r²SCAN+rVV10, with Bader's analysis of the density", "program": "our DFT code", "known_error": "In our tests on over 100 crystals, our DFT code's and VASP's mean charges of an element differed by 0.01 e in the median, and by about 0.3 e at most, in perchlorates, where our DFT code's match a calculation with all the electrons."}, "notes": ["Sites are numbered by element in the order of the structure's list, and are given only where an element's atoms differ by 0.05 e or more.", "A Bader charge is not an oxidation state: in a salt it's usually smaller, and in an alloy it also counts how the atoms share the space.", "Our own script averages the atoms' charges, and gives any maximum of the density on a bond between two like atoms of a non-metal or metalloid to those atoms.", "The remaining notes are on the crystal's structure and ground state.", "In a crystal of molecules, the gap in r²SCAN+rVV10 was typically 35 to 45% narrower than by G₀W₀ in our tests."], "values": {"mean_charges_e": {"C": 0.0, "H": 0.07, "O": -1.4, "N": -0.87, "S": 3.19}, "charges_of_unlike_sites_e": {"C1": -0.08, "C2": -0.05, "C3": 0.25, "C4": -0.03, "C5": -0.03, "C6": 0.0, "C7": -0.03, "C8": -0.04, "C9": 0.22, "C10": -0.21, "C11": -0.08, "C12": -0.04, "C13": 0.21, "C14": -0.07, "H1": 0.08, "H2": 0.07, "H3": 0.06, "H4": 0.04, "H5": 0.08, "H6": 0.04, "H7": 0.08, "H8": 0.05, "H9": 0.11, "H10": 0.03, "H11": 0.07, "H12": 0.07, "H13": 0.08, "H14": 0.09, "H15": 0.1, "H16": 0.05, "H17": 0.03, "H18": 0.08, "H19": 0.08, "H20": 0.06, "N1": -0.68, "N2": -1.06}, "mean_basin_volumes_Å3": {"C": 10.9, "H": 6.4, "O": 17.3, "N": 10.7, "S": 5.5}}, "structure": {"cell": {"a": 7.252, "b": 8.146, "c": 13.576, "alpha": 98.12, "beta": 96.54, "gamma": 114.66}, "sites": [["C", "2i", 0.035, 0.0737, 0.3493], ["C", "2i", 0.1364, 0.0564, 0.633], ["C", "2i", 0.1604, 0.2441, 0.6239], ["C", "2i", 0.217, 0.0111, 0.9432], ["C", "2i", 0.2342, 0.7216, 0.9756], ["C", "2i", 0.2425, 0.8933, 0.0137], ["C", "2i", 0.2525, 0.6086, 0.04], ["C", "2i", 0.2753, 0.9522, 0.1188], ["C", "2i", 0.2836, 0.3678, 0.8061], ["C", "2i", 0.2822, 0.6685, 0.1442], ["C", "2i", 0.2748, 0.6716, 0.5294], ["C", "2i", 0.2971, 0.8419, 0.1838], ["C", "2i", 0.3461, 0.5825, 0.6909], ["C", "2i", 0.3923, 0.6249, 0.5911], ["H", "2i", 0.0496, 0.2103, 0.3442], ["H", "2i", 0.0214, 0.2617, 0.6324], ["H", "2i", 0.073, 0.9341, 0.8876], ["H", "2i", 0.1676, 0.0481, 0.3391], ["H", "2i", 0.1326, 0.3658, 0.8072], ["H", "2i", 0.1339, 0.6731, 0.5484], ["H", "2i", 0.2027, 0.2754, 0.5518], ["H", "2i", 0.2061, 0.6741, 0.8941], ["H", "2i", 0.1985, 0.5798, 0.7022], ["H", "2i", 0.2163, 0.1357, 0.9847], ["H", "2i", 0.237, 0.4717, 0.0105], ["H", "2i", 0.2683, 0.0293, 0.623], ["H", "2i", 0.2794, 0.2368, 0.8166], ["H", "2i", 0.2798, 0.0846, 0.1488], ["H", "2i", 0.315, 0.7056, 0.458], ["H", "2i", 0.3232, 0.8878, 0.2653], ["H", "2i", 0.3439, 0.0517, 0.9014], ["H", "2i", 0.4022, 0.4817, 0.8631], ["H", "2i", 0.4692, 0.6804, 0.7529], ["H", "2i", 0.4684, 0.3787, 0.4288], ["O", "2i", 0.1126, 0.5113, 0.2816], ["O", "2i", 0.2561, 0.3501, 0.1667], ["N", "2i", 0.3344, 0.3953, 0.7042], ["N", "2i", 0.4804, 0.6207, 0.3162], ["S", "2i", 0.2801, 0.5211, 0.2293]], "relaxed_in": "r²SCAN+rVV10", "starting_structure": "a measured one from the Crystallography Open Database"}, "ground_state": {"method": "r²SCAN+rVV10", "program": "our DFT code", "energy_above_hull_meV_per_atom": 253, "magnetic_order": "none"}, "notes_on_the_results": {"notes": ["The basins leave out 4% of the cell, where the density is under 0.001 electrons per bohr³."]}, "run_times": {"this_property": ["Our DFT code, r²SCAN+rVV10 single point with Bader charges (78 atoms, 75 k-points): 30 s on 16 vCPUs (AMD EPYC)."]}}